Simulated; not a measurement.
{"formula": "Ba4Bi3NiO12", "space_group": "Im-3m", "property": "relaxed structure and formation energy", "method": {"name": "r²SCAN+U (U = 2.4 eV on Ni)", "program": "dft", "known_error": "On oxides and halides with a U in our tests, it missed measured formation enthalpies by 0.03 eV per atom and volumes by 1% on average. Its competing phases and elements may have used any of our builds. Put on one zero, their energies agreed within 0.13 meV per atom in nine of ten, but about one magnetic run in fifty ended in another state."}, "notes": ["A learned potential took the relaxation's first steps, and DFT finished it. No distortion of lower symmetry was looked for, except any that an order of spins or orbitals brings, so the crystal may be unstable against one.", "The values with spin–orbit coupling rest on a further run, with no atom moved and the spins started along c. All the others leave it out. In our tests on four compounds of Pb, formation energies lay 0.12 eV per atom below measured enthalpies on average without the coupling, and 0.03 below with it.", "The hull is built from a list of measured and predicted phases of these elements, in the same method. Most of those were relaxed by a learned potential and then loosely by DFT, which in a few left the potential's cell as it was.", "The energies of the metals with a U, and of O₂, F₂ and Cl₂, each have a shift that is fitted to measured formation enthalpies.", "The states at the Fermi level are averaged over about 0.1 eV.", "A label such as O1 counts that element's sites, in the structure's order.", "The formation energy is relative to bcc Ba, rhombohedral Bi, Ni's fitted energy and O₂'s fitted energy.", "Our list of phases has no other structure of this formula, so none was compared.", "r²SCAN+U can choose the wrong magnetic order, or give one to a crystal that really has none."], "caution": "Some of these results are doubtful; see the notes after them.", "values": {"formation_energy_eV_per_atom": -2.014, "energy_above_hull_meV_per_atom": 17, "band_gap_eV": 0.0, "states_at_fermi_level_per_eV_per_atom": 0.08, "unenhanced_sommerfeld_coefficient_mJ_per_K2_per_mol_of_atoms": 0.18, "density_g_per_cm3": 7.76, "volume_Å3_per_atom": 15.27, "magnetic_order": "antiferromagnetic", "kind_of_order_is_decided_in_this_method": true, "net_moment_μB_per_formula_unit": 0.0, "formation_energy_with_spin_orbit_eV_per_atom": -1.943, "band_gap_with_spin_orbit_eV": 0.0, "states_at_fermi_level_with_spin_orbit_per_eV_per_atom": 0.08, "dimensions_of_bonding": 3, "is_polar": false, "nearest_neighbours_Å": {"Bi–O": 2.11, "Ni–O": 2.14, "Ba–O": 3.0}, "neighbours": {"Ba": "12 O at 3.00 Å [BaO₁₂ cuboctahedron]", "Bi": "6 O (2 at 2.11 and 4 at 2.12 Å) [BiO₆ octahedron]", "Ni": "6 O at 2.14 Å [NiO₆ octahedron]", "O1": "2 Bi at 2.12 Å (180° apart) and 4 Ba at 3.00 Å", "O2": "1 Bi at 2.11 Å, 1 Ni at 2.14 Å (Bi–O–Ni 180°) and 4 Ba at 3.00 Å"}, "shortest_distances_of_other_pairs_Å": {"Ba–Bi": 3.67, "Ba–Ni": 3.67}, "lowest_mixture_of_other_formulas": [{"formula": "BaBiO3", "space_group": "C2/m", "share_of_atoms": 0.75, "formation_energy_eV_per_atom": -2.083, "structure_is_from": "the Materials Project"}, {"formula": "BaNiO3", "space_group": "P6_3/mmc", "share_of_atoms": 0.25, "formation_energy_eV_per_atom": -1.875, "structure_is_from": "the Materials Project"}], "energy_above_that_mixture_meV_per_atom": 17}, "structure": {"cell": {"a": 8.484}, "sites": [["Ba", "8c", 0.25, 0.25, 0.25], ["Bi", "6b", 0, 0.5, 0.5], ["Ni", "2a", 0, 0, 0], ["O", "12d", 0.25, 0, 0.5], ["O", "12e", 0.2519, 0, 0]], "relaxed_in": "r²SCAN+U (U = 2.4 eV on Ni)", "before_relaxation": {"source": "a calculated one from the Alexandria database", "space_group": "Im-3m", "cell": {"a": 8.612}, "sites": [["Ba", "8c", 0.25, 0.25, 0.25], ["Bi", "6b", 0, 0.5, 0.5], ["Ni", "2a", 0, 0, 0], ["O", "12d", 0.25, 0, 0.5], ["O", "12e", 0.2512, 0, 0]]}}, "notes_on_the_results": {"notes": ["Through its 12 O, Ba shares faces with 6 Ba, 6 Bi and 2 Ni, and corners with 12 Ba. Through its 6 O, Bi shares faces with 8 Ba, and corners with 4 Bi (Bi–O–Bi 180°) and 2 Ni. Through its 6 O, Ni shares faces with 8 Ba, and corners with 6 Bi.", "Occupations of the d shells' natural orbitals, out of 1 for each spin, with U = 2.4 eV on Ni: Ni, majority 1.00 × 3, 0.98 × 2 and minority 1.00 × 3, 0.12 × 2.", "The electrons with a U may settle in several states, and this is the lowest that a search found in this cell.", "The crystal comes out as a metal with its U, which suits insulators: a U favours moments, and an order of charges or orbitals that would open a gap can be missed."]}, "run_times": {"relaxation_and_ground_state": ["The learned potential PET-OMat, first guess at the structure, which DFT may not use (20 atoms): 8 s on 4 vCPUs (AMD EPYC).", "r²SCAN+U single point, 8 runs: from 10 s (20 atoms, 5×5×5 k-mesh, light settings) to 21 s (20 atoms, 128 k-points, spin-polarised, light settings) on 4 vCPUs (AMD EPYC), summing to 2.2 min.", "r²SCAN+U single point, 5 runs (spin-polarised): from 13 s (40 atoms, 54 k-points, light settings) to 28 s (40 atoms, 256 k-points) on 16 vCPUs (AMD EPYC), summing to 1.7 min.", "r²SCAN+U search for the lowest filling of the orbitals, 2 runs (spin-polarised, light settings): 16 s (40 atoms, 4 k-points) and 35 s (20 atoms, 2×2×2 k-mesh) on 4 vCPUs (AMD EPYC).", "r²SCAN+U relaxation (20 atoms, 5×5×5 k-mesh, spin-polarised, 5 steps): 15 s on 16 vCPUs (AMD EPYC).", "r²SCAN+U single point with band energies (40 atoms, 256 k-points, bands at 36 k-points, spin-polarised): 58 s on 16 vCPUs (AMD EPYC).", "r²SCAN+U single point with density of states (40 atoms, 32 k-points, 256-point k-mesh for the density of states, spin-polarised): 18 s on 16 vCPUs (AMD EPYC).", "r²SCAN+U+SOC single point with density of states (40 atoms, 32 k-points, 256-point k-mesh for the density of states): 2.5 min on 16 vCPUs (AMD EPYC).", "Together these used 1.7 vCPU-hours."]}}